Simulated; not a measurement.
{"property": "adsorption energy", "adsorbate": "ZnEt2", "adsorbate_name": "diethylzinc", "adsorbate_formula": "C4H10Zn", "surface": "bare α-Al₂O₃(1-102)", "series": ["Adsorption of ZnEt2 on bare Al₂O₃, changing its form and face", "Adsorption of ZnEt2 on α-Al₂O₃(1-102), changing how the surface is ended"], "definition": "The energy of the slab with one adsorbate, less those of the relaxed clean slab and the free adsorbate, so that a negative one means binding. It has no zero-point, thermal or spin–orbit term.", "method": "Plane-wave PAW DFT in our DFT code, with a dipole correction and Gaussian smearing of 0.01 eV, extrapolated to none. r²SCAN+rVV10 relaxed the slabs at a cutoff of 570 eV with the Γ point. rev-vdW-DF2, RPBE-D3, HSE06-D3 and ωB97M-V are self-consistent single points on those structures, at 510 eV (570 for ωB97M-V). D3 is the dftd3 library's, with zero damping for RPBE and Becke–Johnson damping for HSE06. VASP 6.6.1 repeated the main single points at 600 eV, from two starts of the spins and with a free moment. The free adsorbate is in a box, at Γ, relaxed from a conformer that the learned potential OrbMol chose. Our DFT code's cutoffs are the middle of a smooth edge, and its single points have its search for lower electronic states. The slab's runs have no spin, and that with the adsorbate was tested for a magnetic state.", "slab": "The slab was cut from the bulk crystal, with 3 layers of five planes, of which the lowest is held. Its back is bare and relaxed. Its cell has 90 O and 60 Al, and one adsorbate on one side, which is 0.82 per nm².", "search": "The learned potential PET-MAD with D3 and another learned potential proposed poses from 240 starts and 48 further moves. DFT took a few steps in 10 trials, and went on to relax 4. The search was for the whole molecule, and didn't look for its reactions, whose products may lie much lower. Starts were put in contact, so a barrier may lie between the gas and a structure here.", "known_errors": "Against 25 measured energies of small molecules on bare MgO, TiO₂ and ZnO, r²SCAN+rVV10 passed our check. It missed them by 0.12 eV on average (20% of their mean), always binding too strongly, and changes between like cases by 0.08 eV (23%). The other methods' errors in the energies were 9% in rev-vdW-DF2, 17% in RPBE-D3, 24% in HSE06-D3 and 19% in ωB97M-V. None of those adsorbates had Zn, so this case counts as unchecked. In 76 adsorptions of molecules on silicon and, less often, its oxide and nitride, mostly weak ones, the mean differences from our values corrected to CCSD(T) were 8% (0.05 eV) for r²SCAN+rVV10, 10% for rev-vdW-DF2, 12% for ωB97M-V, 15% for RPBE-D3 and 17% for HSE06-D3. In 70 random cases, two searches that were at least as thorough as this one differed by over 0.05 eV in five (by up to 1.2 eV, or about 50%), and in a sixth only one of them found a minimum with the molecule whole. So a lower structure is missed in a few per cent or more. In 25 cases, 1.3 to 2 times the area moved the energy by 0.02 eV on average (1%), and 0.19 at most. In 27 cases on nine crystalline faces, a slab half as thick again moved it by 0.01 eV on average (1%) and 0.08 at most, but on rutile TiO₂(110) the thickness moved it by up to 0.3 eV (12%).", "adsorption_energy_eV": {"r²SCAN+rVV10": -1.69, "rev-vdW-DF2": -1.25, "RPBE-D3": -1.28, "HSE06-D3": -1.79, "ωB97M-V": -1.72, "r²SCAN+rVV10 in VASP": -1.72}, "agreement": "The 5 functionals agree on the sign. They span 0.54 eV, or 32% of r²SCAN+rVV10's value.", "log10_of_the_desorption_rate_per_s": {"about": "Only an estimate, which takes the binding energy for the barrier. Its prefactor of 1e16 per second is assumed, and could be off by two or three powers of ten. Each 0.1 eV of error in the energy is about another, and r²SCAN+rVV10 mostly binds too strongly, so the true rate is probably higher, and may lie outside the range. A reaction may come first.", "150 °C": {"r²SCAN+rVV10": -4, "range_over_the_functionals": [-5, 1]}, "300 °C": {"r²SCAN+rVV10": 1, "range_over_the_functionals": [0, 5]}}, "in_r²SCAN+rVV10": {"geometry": {"about": "A bond here is a distance within 0.4 Å of the sum of two covalent radii, or 0.3 Å with H.", "binding": "Its Zn is bonded to 1 Al and 1 O of the surface; 1 of its C is bonded to 1 Al of the surface.", "bonds_to_the_surface": {"adsorbate Zn (which had bonds to 2 C) to surface Al (which had bonds to 5 O)": {"ang": [2.53], "bond_index_ICOBI": [0.06]}, "adsorbate Zn (which had bonds to 2 C) to surface O (which had bonds to 3 Al)": {"ang": [2.18], "bond_index_ICOBI": [0.06]}, "adsorbate C (which had bonds to 1 C, 2 H and 1 Zn) to surface Al (which had bonds to 5 O)": {"ang": [2.32], "bond_index_ICOBI": [0.34]}}, "height_of_its_lowest_Zn_over_the_outermost_O_ang": 1.8, "its_most_changed_bonds_free_and_adsorbed_ang": {"Zn–C": [[1.93, 2.036], [1.93, 1.951]], "C–H": [[1.092, 1.109], [1.092, 1.104], [1.096, 1.104], [1.096, 1.103]]}, "angles_free_and_adsorbed_deg": {"at its bonded Zn": [[179.8], [157.4]]}, "largest_move_in_the_slab_but_for_H_ang": {"Al": 0.15}, "shortest_distance_to_its_periodic_images_ang": 4.42}, "parts_of_the_energy_eV": {"straining_the_slab": 0.29, "straining_the_adsorbate": 0.49, "between_its_periodic_images_without_the_slab": -0.01, "joining_the_two_in_those_shapes": -2.46}, "rVV10's_term_within_the_whole_eV": -0.56, "bader_charges_e": {"net_on_the_adsorbate's_atoms": -0.08, "at_its_closest_bonds_before_and_after": {"adsorbate Zn (which had bonds to 2 C)": [0.78, 0.94], "surface O (which had bonds to 3 Al)": [-1.7, -1.68], "adsorbate C (which had bonds to 1 C, 2 H and 1 Zn)": [-0.31, -0.53], "surface Al (which had bonds to 5 O)": [2.58, 2.58]}}, "dipole_of_the_free_adsorbate_debye": 0.04, "shift_of_the_vacuum_level_on_adsorption_eV": -0.31, "other_relaxed_structures": [{"binding": "Its Zn is bonded to 1 O of the surface; 1 of its C is bonded to 1 Al of the surface.", "closest_bonds": ["adsorbate Zn (which had bonds to 2 C) to surface O (which had bonds to 3 Al), 2.05 Å", "adsorbate C (which had bonds to 1 C, 2 H and 1 Zn) to surface Al (which had bonds to 5 O), 2.31 Å"], "energy_from_the_same_zero_eV": -1.55}], "structure": {"about": "In Å, from the slab's nearest atom, with z along the outward normal.", "cell_ang": [[10.798, 0.0, 0.0], [0.674, 11.272, 0.0], [0.0, 0.0, 33.0]], "adsorbate": ["Zn -3.42 1.20 2.15", "C -6.21 1.75 2.62", "C -4.94 2.54 2.26", "H -7.11 2.38 2.62", "H -6.36 0.91 1.92", "H -6.14 1.28 3.60", "H -4.60 3.13 3.13", "H -5.26 3.36 1.59", "C -0.71 0.34 2.65", "C -2.15 -0.15 2.77", "H -0.45 1.04 3.45", "H 0.04 -0.46 2.66", "H -0.56 0.97 1.75", "H -2.26 -1.08 2.19", "H -2.35 -0.46 3.80"], "nearest_atoms_of_the_slab": ["Al 0.00 0.00 0.00", "Al -4.26 2.33 0.05", "O -4.38 0.45 0.35", "O -6.65 4.60 0.34", "O -2.47 2.32 0.38", "Al -7.71 1.26 -0.03", "O -4.42 4.08 -0.59", "O -0.24 1.81 -0.57", "Al -3.51 -1.05 -0.06", "O -6.09 2.05 -0.57", "O -0.22 -1.78 0.35", "O -8.61 2.75 0.35", "O 1.74 0.08 0.35", "O -6.83 -0.45 -0.56", "O -1.90 -0.21 -0.57", "Al -5.29 5.77 -0.08", "Al -6.21 3.75 -1.36", "Al -1.10 3.51 -0.07", "O -2.65 -2.71 -0.58", "O -4.88 -2.19 0.35", "Al -5.34 0.40 -1.34", "Al -2.05 1.49 -1.33", "Al -8.37 4.51 -0.07", "Al -6.60 -2.25 -0.06", "Al -1.15 -1.86 -1.34", "O -1.99 4.98 0.35"]}}, "orbital_levels_from_the_vacuum_eV": {"about": "A thin slab's edges differ from a thick crystal's, and may be those of either face. An empty level within 1.2 eV of the vacuum is left out.", "r²SCAN+rVV10": {"clean_slab_over_the_whole_zone": {"highest_filled": -6.55, "lowest_empty": -1.76}, "free_adsorbate": {"highest_filled": -5.64}, "with_the_adsorbate_on_the_mesh": {"highest_filled": -5.97, "lowest_empty": -1.42, "shares_of_those_on_the_adsorbate": [0.79, 0.04]}}, "HSE06": {"clean_slab_over_the_whole_zone": {"highest_filled": -7.35, "lowest_empty": -1.57}, "free_adsorbate": {"highest_filled": -6.17}, "with_the_adsorbate_on_the_mesh": {"highest_filled": -6.51, "lowest_empty": -1.24, "shares_of_those_on_the_adsorbate": [0.86, 0.04]}}}, "runs_below": "They are those on the slab with its adsorbate, and any that ran out of memory. The references' had like inputs, and are left out with their warnings. The first steps were stopped after six on purpose, which our DFT code can call a failure.", "run_times": ["run in our DFT code that needed more memory, 2 runs: 34 to 465 s each on 8 vCPUs (AMD EPYC).", "relaxations with a learned potential, and not DFT (165 atoms): 49 s on one shared H100.", "search for poses with the learned potential PET-MAD-S 1.6.0 and D3 (165 atoms): 1,518 s on 16 vCPUs (AMD EPYC).", "r²SCAN+rVV10 first steps from several poses in our DFT code, 3 runs (165 atoms): 232 to 520 s each on 8 vCPUs (AMD EPYC).", "r²SCAN+rVV10 relaxation in our DFT code, 4 runs (165 atoms): 110 to 268 s each on 8 vCPUs (Intel Xeon).", "r²SCAN+rVV10 single point in our DFT code, 3 runs (165 atoms): 208 to 299 s each on 8 vCPUs (AMD EPYC, Intel Xeon).", "rev-vdW-DF2 and RPBE single points in our DFT code (165 atoms): 115 s on 8 vCPUs (Intel Xeon).", "HSE06 single point in our DFT code (165 atoms): 311 s on 8 vCPUs (AMD EPYC).", "ωB97M-V single point in our DFT code (165 atoms): 406 s on 16 vCPUs (AMD EPYC)."]}